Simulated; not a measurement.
{"formula": "TlNiInBr6", "space_group": "P312", "property": "magnetic ordering temperature, exchange couplings and magnons", "method": {"name": "r²SCAN+U+rVV10 (U = 2.4 eV on Ni) fit to collinear orders' energies, with a classical Monte Carlo", "program": "The DFT code and UppASD 6.0.2", "known_error": "On oxides and fluorides with a U it was mostly too low, and came within a quarter of the measured ordering temperature for 7 of 9 in our first test but only 1 of 11 in a second, where it gave 0.1 to 2 times the measured one, and it was far too high for a ferromagnetic iodide."}, "notes": ["These values belong to the calculated collinear order, which may well not be the real one, and another order would have others.", "The couplings are from the energies of collinear orders, with the relaxed crystal held. 10 runs were made, in cells of up to 36 atoms. The k-meshes have 12 to 32 points.", "The Curie–Weiss temperature is much rougher than an ordering temperature, and can have the wrong sign where couplings compete.", "With the same couplings, quantum spins S would have mean-field and Curie–Weiss temperatures (S + 1)/S times as large as these classical ones.", "With a U the couplings and magnons may still be too strong. Classical spins order too low, which can hide that in the temperature.", "The values leave out spin–orbit coupling.", "The remaining notes are on the crystal's structure and ground state.", "In our tests on five chlorides and bromides, the gap in r²SCAN with a U was up to 1.5 eV too narrow.", "r²SCAN+U+rVV10 can choose the wrong magnetic order, or give one to a crystal that really has none."], "caution": "Some of these results are doubtful; see the notes after them.", "structure": {"cell": {"a": 6.767, "c": 7.184}, "sites": [["Tl", "1a", 0, 0, 0], ["Ni", "1d", "1/3", "2/3", 0.5], ["In", "1f", "2/3", "1/3", 0.5], ["Br", "6l", 0.0133, 0.3741, 0.7098]], "relaxed_in": "r²SCAN+U+rVV10 (U = 2.4 eV on Ni)", "starting_structure": "a calculated one from the Alexandria database"}, "values": {"neel_temperature_K": null}, "ground_state": {"method": "r²SCAN+U+rVV10", "program": "dft", "energy_above_hull_meV_per_atom": 41, "magnetic_order": "antiferromagnetic"}, "notes_on_the_results": {"notes": ["The fit is too poor for any of the figures below to be given as a value. Such a misfit comes from couplings of more than two spins, from orbitals that are filled differently in different orders, or from longer couplings than could be fitted.", "They are fitted to E = −Σ J e·e over pairs of unit vectors, so a positive J favours parallel spins. There are 2 couplings, out to 7.2 Å, which take in those of longer bonds. The fit misses the energies by 0.19 meV per spin, where those energies span 1.6 meV per spin. The spins are Ni 2.0 μB, by the orders' net moments.", "The chief couplings in meV, each with the first atom's number of such neighbours and how their spins lie: Ni–Ni −0.18 (6 at 6.77 Å, 67% opposed), −0.46 (2 at 7.18 Å, opposed).", "All of one atom's couplings add up to: Ni +1.27 meV. In such a sum each counts as positive where it favours this order. In the model, parallel spins lie 1.6 meV per spin above this order, with the structure held.", "Cooled in UppASD, the model ends in a spiral or canted state, 0.09 meV per spin below this order. That gain is 12.2% of the cooled state's energy. In that state the Ni–Ni pairs at 6.77 Å that are parallel in this order have a mean cosine of −0.50, and the Ni–Ni pairs at 6.77 Å that are opposed in this order have a mean cosine of −0.50. The gain is under twice what the fit misses its own energies by, so it doesn't show which state is really lower.", "In a classical Monte Carlo (UppASD) the cooled state orders at 3.0 K, against 5.6 K in mean field. That state isn't the collinear order that was calculated. The Curie–Weiss temperature is −7.6 K for these classical spins."]}, "run_times": {"this_property": ["r²SCAN+U+rVV10 single point, 8 runs (spin-polarised): from 15 s (18 atoms, 24 k-points) to 76 s (18 atoms, 16 k-points) on 16 vCPUs (Intel Xeon), summing to 5.0 min.", "r²SCAN+U+rVV10 single point, 2 runs (18 atoms, 32 k-points, spin-polarised): 33 to 36 s each on 4 vCPUs (Intel Xeon).", "UppASD, classical Heisenberg Monte Carlo temperature scan with the model's ground state (2 spins and 8 couplings per cell, supercells of some thousands of spins): 22 s on 16 vCPUs (AMD EPYC).", "Together these used 90 vCPU-minutes."]}}